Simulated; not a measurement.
{"formula": "Rb2Te3", "space_group": "Pnma", "property": "point defect", "of": {"defect": "As on Te's site", "site": ["Te", "4c", 0.376, 0.25, 0.1744]}, "method": {"name": "HSE06 supercell at one k-point, with the atoms held where r²SCAN+rVV10 left them after a search in PBEsol, and corrected for its size", "program": "VASP 6.6.1, with our DFT code for the band gap and the permittivities, our DFT code for the search for higher spins, and pydefect 0.10.1 for the correction"}, "notes": ["VASP then ran HSE06 on three of the defect's structures and on the perfect cell, with the atoms held. Those are the states that were stable in r²SCAN or might become so, and the hybrid hasn't tested any other charge. The valence-band top is the perfect cell's highest level, moved by r²SCAN's step from its k-point to the true top, and the gap of 1.4 eV is HSE06's by our DFT code. These values leave out spin–orbit coupling, which hardly changes the ground state's gap.", "Only the nearest neighbours are listed, so longer bonds may be left out.", "The remaining notes are on the crystal's structure and ground state.", "Without spin–orbit coupling, a narrow gap in r²SCAN+rVV10 of a compound of Sb, Te, Hg or Tl can be too wide as well as too narrow."], "caution": "Some of these results are doubtful; see the notes after them.", "values": {"host_band_gap_eV": 1.39, "stable_charges": null, "transition_levels": [{"charges": "0/-1", "above_valence_band_eV": 1.03, "below_conduction_band_eV": 0.36}]}, "structure": {"cell": {"a": 16.203, "b": 10.618, "c": 4.646}, "sites": [["Rb", "8d", 0.1234, 0.0314, 0.2188], ["Te", "4c", 0.0139, 0.25, 0.7024], ["Te", "4c", 0.2413, 0.25, 0.7822], ["Te", "4c", 0.376, 0.25, 0.1744]], "relaxed_in": "r²SCAN+rVV10", "starting_structure": "a measured one from the Crystallography Open Database"}, "ground_state": {"method": "r²SCAN+rVV10", "program": "our DFT code", "energy_above_hull_meV_per_atom": 0, "magnetic_order": "none"}, "notes_on_the_results": {"notes": ["Charges from +1 to −1 were calculated, in a supercell of 60 atoms whose images lie 10.6 Å apart. There, at one mean-value k-point, away from Γ, VASP relaxed eleven defect structures with PBEsol, and then, with r²SCAN+rVV10, the best at each charge that the defect held. A relaxation stops, often at its first step in the second functional, once it is predicted to gain under 4 meV more in the first or 8 meV in the second, and that gain is counted. One that runs out of steps may have up to 50 meV left. The size correction (after Kumagai and Oba) uses a static permittivity of 5.3 to 17.6 by axis. Of three sites it is on the one that is lowest at a charge of −1, by 0.28 and 0.29 eV in PBEsol. Its other charges were started only there, and on another site its levels may differ.", "The level (0/−1) lies 1.03 eV above the valence-band top and 0.36 eV below the conduction-band bottom. It isn't known whether the defect can turn positive.", "At a charge of −1, it has 2 Te at 2.70 Å, where Te had 2 Te at 2.84 Å. At a charge of 0, with one unpaired electron and 61% of the atoms' spin on one As, it has 2 Te at 2.61 Å, where Te had 2 Te at 2.84 Å.", "Where a closed shell's last filled and first empty orbitals lay close in energy and were at least partly localised, our DFT code relaxed it in r²SCAN+rVV10 both without spin and as a triplet. For the charge of +1, where they lay 0.16 eV apart, the triplet puts a hole into the valence band, and so isn't counted as a state of the defect; its total energy is 0.03 eV higher than the closed shell's. With the true, wider gap the defect might hold such a triplet, so the spin at +1 is unsure in r²SCAN+rVV10. For the charge of −1, where they lay 0.45 eV apart, the triplet lies 0.53 eV higher than the closed shell once the spread carriers have moved with the band edges (0.35 eV higher before). Our DFT code then ran HSE06 on both spins, each held at its own structure in r²SCAN+rVV10. In HSE06 the triplet at +1 puts a carrier into a band. At the closed shell's structure instead, the triplet puts a carrier into a band. In HSE06 the triplet at −1 is 0.48 eV higher than the closed shell. At the closed shell's structure instead, the triplet puts a carrier into a band. No state with opposed spins and no net moment was sought.", "With two or more holes, this defect may have a lower structure than the search found, since the atoms around it can then bond or move in more ways than were tried. So the values that this is likeliest to change aren't given, and the others are for the structures that were found."], "on_the_method": {"known_error": "Only two deep acceptors' levels were checked, which were 0.06 and 0.13 eV deeper than measured."}}, "run_times": {"this_property": ["Our DFT code, r²SCAN single point, 2 runs (20 atoms): 14 s (16 k-points) and 23 s (48 k-points) on 4 vCPUs.", "Our DFT code, r²SCAN single point with band energies, 4 runs (20 atoms, 36 k-points): from 42 s (bands at 4 k-points) to 93 s (bands at 19 k-points) on 4 vCPUs, summing to 5.1 min.", "Our DFT code, HSE06 single point with band energies (20 atoms, 10 k-points, bands at 4 k-points): 2.5 min on 32 vCPUs (Intel Xeon).", "Our DFT code, r²SCAN single point with band energies (20 atoms, 30 k-points, bands at 4 k-points): 60 s on 4 vCPUs (Intel Xeon).", "Our DFT code, r²SCAN DFPT Γ-point phonons, permittivity and Born charges with their ground state (20 atoms, 36 k-points, 108-point k-mesh for the density and further k-points of its own for the field's response): 11 min on 16 vCPUs (Intel Xeon).", "pydefect, finite-size charge corrections, 18 runs: 2 to 4 s each on 4 vCPUs, summing to 48 s.", "Our DFT code, r²SCAN+rVV10 relaxation of a supercell's atoms, to compare its spins, 4 runs (60 atoms, 1 k-point): from 2.1 min (3 steps) to 19 min (spin-polarised, 5 steps) on 4 vCPUs (Intel Xeon), summing to 35 min.", "Our DFT code, HSE06 single point of a supercell, to compare its spins, 6 runs (60 atoms, 1 k-point): from 3.1 min to 20 min (spin-polarised) on 4 vCPUs (Intel Xeon), summing to 55 min.", "Its runs, timed or not, include those on the perfect crystal, and the semilocal search for the defect's structures."]}}